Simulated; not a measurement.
{"formula": "ErBi2O4Cl", "space_group": "P4/mmm", "property": "point defect", "of": {"defect": "Bi vacancy"}, "method": {"name": "HSE06 supercell at one k-point, with the atoms held where r²SCAN left them after a search in PBEsol, and corrected for its size", "program": "VASP 6.6.1, with our DFT code for the band gap and the permittivities, and pydefect 0.10.1 for the correction", "known_error": "This sort of defect wasn't checked systematically, but donors' levels deeper than 0.1 eV were 0.3 eV from measured ones on average, and anion vacancies' 0.5 eV; it binds localised holes less deeply than our study in r²SCAN, by up to 2 eV in the widest gaps."}, "notes": ["Charges from +3 to −3 were calculated, in a supercell of 64 atoms whose images lie 10.9 Å apart. There, at one mean-value k-point, away from Γ, VASP relaxed 35 defect structures with PBEsol, and then, with r²SCAN, the best at each charge that the defect held. A relaxation stops, often at its first step in the second functional, once it is predicted to gain under 4 meV more in the first or 8 meV in the second, and that gain is counted. One that runs out of steps may have up to 50 meV left. The size correction (after Kumagai and Oba) uses a static permittivity of 17 to 27 by axis.", "Each charge's spin was chosen at a k-point that splits degenerate levels, and in PBEsol unless another came close there, so a higher one may be the true one. Only the nearest neighbours are listed, so longer bonds may be left out.", "In such a compound of Bi, HSE06's gap may be too wide as well as too narrow, and the levels' depths err with it.", "The remaining notes are on the crystal's structure and ground state.", "Er is calculated as trivalent, with its 4f electrons held in the core, so their moment and levels are left out. Its PAW file is pslibrary's, regenerated with an added f projector that was set by agreement with VASP.", "The gap in r²SCAN is typically 20 to 30% too narrow, by our tests.", "With spin–orbit coupling a gap in r²SCAN is usually too narrow, so it needn't be nearer the real one than the gap without.", "The ground state's values with spin–orbit coupling are our DFT code's without it, plus the changes that VASP finds in r²SCAN, since our DFT code can't add it with our PAW files that hold 4f electrons in the core."], "caution": "Some of these results are doubtful; see the notes after them.", "values": {"host_band_gap_eV": 2.45, "stable_charges": [3, 2, 1, 0, -3], "transition_levels": [{"charges": "+3/+2", "above_valence_band_eV": 0.19, "below_conduction_band_eV": 2.26}, {"charges": "+2/+1", "above_valence_band_eV": 0.88, "below_conduction_band_eV": 1.57}, {"charges": "+1/0", "above_valence_band_eV": 1.18, "below_conduction_band_eV": 1.27}, {"charges": "0/-3", "above_valence_band_eV": 1.19, "below_conduction_band_eV": 1.26}]}, "structure": {"cell": {"a": 3.84, "c": 8.956}, "sites": [["Er", "1a", 0, 0, 0], ["Bi", "2h", 0.5, 0.5, 0.2761], ["O", "4i", 0, 0.5, 0.1513], ["Cl", "1b", 0, 0, 0.5]], "relaxed_in": "r²SCAN", "starting_structure": "a measured one from the Crystallography Open Database"}, "ground_state": {"method": "r²SCAN", "program": "our DFT code", "energy_above_hull_meV_per_atom": 0, "magnetic_order_without_4f_moments": "none"}, "notes_on_the_results": {"notes": ["VASP then ran HSE06 on eight of the defect's structures and on the perfect cell, with the atoms held. Those are the states that were stable in r²SCAN or might become so, and the hybrid hasn't tested any other charge. The valence-band top is the perfect cell's highest level, moved by r²SCAN's step from its k-point to the true top, and the gap of 2.4 eV is HSE06's by our DFT code. These values leave out spin–orbit coupling, which narrows the ground state's gap by 0.16 eV. The 4f electrons of Er are held in the core, so any band edge, level or trapping that they would bring is left out.", "As the Fermi level rises through the gap, the defect's charge goes from +3 to +2, then +1, then 0, then −3. (+3/+2) lies 0.19 eV above the valence-band top and 2.26 eV below the conduction-band bottom. (+2/+1) lies 0.88 eV above the valence-band top and 1.57 eV below the conduction-band bottom. (+1/0) lies 1.18 eV above the valence-band top and 1.27 eV below the conduction-band bottom. (0/−3) lies 1.19 eV above the valence-band top and 1.26 eV below the conduction-band bottom. It takes more than one electron at once (negative U), and there the charge −1 lies 0.28 eV higher and −2 lies 0.41 eV higher.", "Counting from the valence-band top, the study from r²SCAN's energies, in the same gap, has (+3/+2) at 0.09 eV; (+2/+1) at 0.77 eV; (+1/−2) at 1.07 eV; (−2/−3) at 1.13 eV. That study's energy at a charge of −2 isn't plain r²SCAN's, whose self-interaction tends to spread a carrier. The trapped hole's energy is taken from its orbital, as calculated in the same structure without that carrier.", "At a charge of −3, its 4 nearest O (at first 2.22 Å away) move about 0.3 Å outwards. At a charge of 0, with one unpaired electron and 91% of the atoms' spin on two O, one O atom nearby moves 1.3 Å towards the site, and then has 1 O at 1.36 Å. At a charge of +1, with two unpaired electrons and 93% of the atoms' spin on two O, one O atom nearby moves 1.0 Å towards the site, and then has 1 O at 1.24 Å, while one other O atom moves 1.0 Å towards the site. At a charge of +2, with one unpaired electron and 75% of the atoms' spin on two O, one O atom nearby moves 2.5 Å, into the empty site, and then has 2 O at 1.34 to 1.38 Å. At a charge of +3, one O atom nearby moves 2.1 Å, into the empty site, and then has 2 O at 1.38 to 1.47 Å, while one other O atom moves 1.5 Å towards the site, and 4 atoms have between them formed 3 O–O bonds of 1.38 to 1.55 Å.", "At a charge of +1, HSE06 leaves a force of 1.9 eV/Å, net of any in the perfect cell, on an atom, so that state might gain up to some tenths of an eV by relaxing. With self-interaction taken out, the study in r²SCAN traps a hole 1.13 eV from the valence-band top, at a charge of −2. Methods can differ by half an eV or more on such a carrier, even on one structure.", "At a charge of −1 or above, the vacancy's holes can bond the anions around it in many ways. So further starting structures brought those anions together, or moved one towards the empty site. The most promising new structures, if any, were also relaxed in r²SCAN, and count where it finds them clearly lower. A still lower one isn't ruled out. That near the valence-band top, and at so high a charge, (+3/+2) may not lie in the gap at all, given the error of the correction for the cell's size.", "The remaining notes are on the crystal's structure and ground state.", "The ground state's band edges weren't searched for again with spin–orbit coupling, so its gap with that may be too wide."]}, "run_times": {"this_property": ["Our DFT code, r²SCAN single point, 2 runs (8 atoms): 7 s (72 k-points) and 8 s (294 k-points) on 4 vCPUs (AMD EPYC).", "Our DFT code, HSE06 single point with band energies (8 atoms, 72 k-points, bands at 2 k-points): 31 s on 16 vCPUs (AMD EPYC).", "Our DFT code, r²SCAN single point with band energies (8 atoms, 128 k-points, bands at 4 k-points): 10 s on 4 vCPUs (AMD EPYC).", "Our DFT code, r²SCAN DFPT Γ-point phonons, permittivity and Born charges with their ground state (8 atoms, 100 k-points, 400-point k-mesh for the field's response in a reduced basis, 1,176-point k-mesh for the sum of the electric susceptibility): 99 s on 16 vCPUs (AMD EPYC).", "pydefect, finite-size charge corrections, 51 runs: 2 to 5 s each on 4 vCPUs, summing to 2.0 min.", "Its runs, timed or not, include those on the perfect crystal, and the semilocal search for the defect's structures."]}}